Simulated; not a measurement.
{"formula": "Rb2Ni3PdF12", "space_group": "R-3m", "property": "band gap", "method": {"name": "HSE06, without phonons or spin–orbit coupling", "program": "dft", "known_error": "In our tests on 44 magnetic insulators of 3d metals, HSE06 missed the measured gap, mostly an edge of absorption, by 0.7 eV on average, and was usually too wide."}, "notes": ["Coordinates of k are in the reciprocal axes of the conventional cell.", "The remaining notes are on the crystal's structure and ground state.", "r²SCAN+U can choose the wrong magnetic order, or give one to a crystal that really has none."], "caution": "The crystal's structure or ground state is in some doubt; see the notes after the results.", "values": {"band_gap_eV": 1.87, "gap_type": "direct", "valence_top_at": "zone-boundary point k = (0, 0, 1.5)", "conduction_bottom_at": "zone-boundary point k = (0, 0, 1.5)", "least_direct_gap_eV": 1.87, "sizes_of_the_largest_moments_within_atomic_spheres_μB": {"Ni": 1.74}}, "structure": {"cell": {"a": 7.21, "c": 18.139}, "sites": [["Rb", "6c", 0, 0, 0.394], ["Ni", "9d", 0.5, 0, 0.5], ["Pd", "3a", 0, 0, 0], ["F", "18h", 0.1302, 0.8698, 0.9432], ["F", "18h", 0.1333, 0.8667, 0.1916]], "relaxed_in": "r²SCAN+U (U = 2.4 eV on Ni)", "starting_structure": "a calculated one from the Alexandria database"}, "ground_state": {"method": "r²SCAN+U", "program": "dft", "energy_above_hull_meV_per_atom": 56, "band_gap_eV": 0.84, "magnetic_order": "ferrimagnetic", "kind_of_order_is_decided_in_this_method": false}, "notes_on_the_results": {"notes": ["Both edges belong to the majority spin.", "The conduction bands are as low at the zone-boundary point k = (0.5, 0, 0.5), to within 0.01 eV.", "The remaining notes are on the crystal's structure and ground state.", "The magnetic order is undecided, since the lowest states are too close to rank with confidence."]}, "run_times": {"this_property": ["HSE06 single point with band energies (18 atoms, 3×3×3 k-mesh, bands at 6 k-points, spin-polarised): 2.2 min on 16 vCPUs (Intel Xeon)."]}}